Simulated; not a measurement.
{"formula": "SrIrP", "space_group": "P2_13", "property": "surface energy and work function", "of": {"face": "(1 1 0)", "terminations": ["2 Sr, with SrIrP at 1.12 Å beneath it as cut", "SrIrP, with IrP at 0.81 Å beneath it as cut"]}, "method": {"name": "r²SCAN on a slab", "program": "dft", "known_error": "In our r²SCAN tests, work functions were 0.2 eV too low on average and up to 0.7 (37 faces of 16 crystals), and five elements' mean surface energies within 21% of measurement; compounds' are untested."}, "notes": ["The surface stress is rough: in our test on one face of a metal, it went from 0.8 to 1.9 N/m with the mesh and the thickness.", "The cut breaks 10.6 Sr–P (3.09 to 3.25 Å) and 3.5 Ir–P (2.28 Å) bonds per nm², for the two new faces together.", "The slab's two sides differ, so its energy and stress are their means, and any pair of numbers is in the order of the terminations.", "The slab is bare and stoichiometric. A learned potential (PET-OMat) chose its cut and starting positions, from which r²SCAN relaxed it, with its middle held. A reconstruction may have been missed, and no other thickness was tried.", "The values leave out spin–orbit coupling."], "caution": "Some of these results are doubtful; see the notes after them.", "values": {"mean_surface_energy_J_per_m2": 1.22, "work_function_eV": [2.35, 3.18], "mean_tensile_surface_stress_averaged_over_directions_N_per_m": 0.1, "outer_atoms_move_out_from_slab_middle_A": [{"Sr": -0.19}, {"Ir": -0.87, "P": -0.22, "Sr": 0.34}]}, "structure": {"cell": {"a": 6.341}, "sites": [["Sr", "4a", 0.1211, 0.1211, 0.1211], ["Ir", "4a", 0.4082, 0.4082, 0.4082], ["P", "4a", 0.84, 0.84, 0.84]], "relaxed_in": "r²SCAN", "starting_structure": "a calculated one from the Materials Project", "slab": {"atoms": 36, "thickness_A": 13.5, "surface_cell": {"a": 6.34, "b": 8.97, "gamma": 90.0}}}, "ground_state": {"method": "r²SCAN", "program": "dft", "energy_above_hull_meV_per_atom": 0, "magnetic_order": "none"}, "notes_on_the_results": {"notes": ["Relaxing moves Ir atoms by up to 1.1 Å, so the values are of a face that has rearranged, and may no longer end as it was cut.", "Another cut of this face gives 1.19 J/m²."]}, "run_times": {"this_property": ["The learned potential PET-OMat, first guess at the structure, which DFT may not use (12 atoms): 11 s on 4 vCPUs (Intel Xeon).", "The learned potential PET-OMat, screening and relaxations of candidate slabs, 3 runs (at most 112 atoms): from 36 s (1 face) to 2.4 min (9 faces) on 16 vCPUs, summing to 4.5 min.", "r²SCAN relaxation in a fixed cell, 7 runs (cell with vacuum): from 44 s (36 atoms, 25 k-points, 4 steps) to 4.8 min (72 atoms, 15 k-points, 6 steps) on 16 vCPUs (AMD EPYC), summing to 13 min.", "r²SCAN single point, 11 runs: from 24 s (12 atoms, 891 k-points) to 4.3 min (72 atoms, 28 k-points, cell with vacuum) on 16 vCPUs (AMD EPYC), summing to 18 min.", "Together these used 9.6 vCPU-hours.", "These runs were for 7 cuts of its faces together."]}}